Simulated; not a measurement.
{"formula": "Hf2V3Ge4", "space_group": "P2_1/c", "property": "electric field gradients and quadrupole couplings", "method": {"name": "r²SCAN", "program": "dft", "known_error": "In our tests on 74 crystals, 83 quadrupole couplings of various elements lay typically 10% from the measured ones, and within 25% four times in five, though small ones can be far off."}, "notes": ["The gradients are for atoms at rest. Vzz is the tensor's principal value of largest size. A coupling is the size of eQVzz/h, for the isotope's tabulated quadrupole moment Q (Stone, IAEA, INDC(NDS)-0833, 2021). A site's number counts its element's sites in the structure's order.", "Spin–orbit coupling is left out, which can move the gradients at and beside Hf. In our tests it moved some heavy elements' by next to nothing, and Bi's in Bi₂Se₃ by over half."], "caution": "Some of these results are doubtful; see the notes after them.", "values": {"sites": {"Hf": {"Vzz_1e21_V_per_m2": 4.9, "asymmetry": 0.78, "isotope": "177Hf", "quadrupole_coupling_size_MHz": 399, "highest_NQR_line_MHz": 80.0}, "V1": {"Vzz_1e21_V_per_m2": 0.88, "asymmetry": 1.0, "isotope": "51V", "quadrupole_coupling_size_MHz": 1.1, "highest_NQR_line_MHz": 0.211}, "V2": {"Vzz_1e21_V_per_m2": 1.87, "asymmetry": 0.82, "Vzz_axis": "at 52° to its shortest bond (to Ge)", "isotope": "51V", "quadrupole_coupling_size_MHz": 2.36, "highest_NQR_line_MHz": 0.469}, "Ge1": {"Vzz_1e21_V_per_m2": 6.4, "asymmetry": 0.48, "isotope": "73Ge", "quadrupole_coupling_size_MHz": 30.3, "highest_NQR_line_MHz": 4.96}, "Ge2": {"Vzz_1e21_V_per_m2": 6.37, "asymmetry": 0.76, "isotope": "73Ge", "quadrupole_coupling_size_MHz": 30.2, "highest_NQR_line_MHz": 4.79}}}, "structure": {"cell": {"a": 6.704, "b": 6.707, "c": 6.611, "beta": 109.93}, "sites": [["Hf", "4e", 0.3123, 0.1715, 0.4467], ["V", "2a", 0, 0, 0], ["V", "4e", 0.2494, 0.6665, 0.2537], ["Ge", "4e", 0.001, 0.1339, 0.636], ["Ge", "4e", 0.4159, 0.5428, 0.6488]], "relaxed_in": "r²SCAN", "starting_structure": "a calculated one from the Alexandria database"}, "ground_state": {"method": "r²SCAN", "program": "dft", "energy_above_hull_meV_per_atom": 0, "magnetic_order": "none"}, "notes_on_the_results": {"notes": ["By Löwdin's projections, V1's d orbitals hold 4.02 electrons, and dxy + dx²−y² − (dxz + dyz)/2 − dz² is −0.01, with z along the axis of Vzz; V2's d orbitals hold 4.08 electrons, and dxy + dx²−y² − (dxz + dyz)/2 − dz² is +0.07, with z along the axis of Vzz. These counts move charge from anions to cations, so they compare only between sites with like neighbours, and to about 0.03 electron. A positive imbalance makes Vzz more positive, but uneven p orbitals, which aren't counted, often outweigh it.", "At Hf, Ge1 and Ge2, a coarser mesh of k-points may change the gradient by up to a quarter, or by 0.04 × 10²¹ V/m² where it is small.", "Where the asymmetry is near 1, Vzz's sign and axis say little."]}, "run_times": {"this_property": ["r²SCAN single point with electric field gradients, 2 runs (18 atoms): 36 s (336 k-points) and 97 s (650 k-points) on 16 vCPUs (Intel Xeon).", "r²SCAN single point (18 atoms, 336 k-points): 30 s on 16 vCPUs (AMD EPYC).", "Together these used 43 vCPU-minutes."]}}